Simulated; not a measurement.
{"formula": "MgInF3", "space_group": "C2/m", "property": "orbital make-up of the electronic states", "method": {"name": "r²SCAN+rVV10, with Löwdin's projections of the states", "program": "our DFT code", "known_error": "In our tests on 61 crystals, our DFT code and VASP agreed within 0.05 eV on a centre and 1 point on a share nine times in ten, but another choice of orbitals often changes a share by 10 to 60% of itself, and typically moves a centre by 0.1 eV, or by 0.3 for an early metal's d and 0.7 for a metal's p."}, "notes": ["Our DFT code projects the states on free atoms' orbitals, made orthogonal by Löwdin's method, and our own script averages over energy, so counts and shares are approximate.", "A shell's centre is the mean energy of the middle 80% of its filled states, over all its element's atoms, and its marks are the means around their 10% and 90% points. Its count includes its share of the bonds, so a formally empty shell has one too.", "What a shell has below the lowest energy that is counted, as in the 2s bands of N, O and F, is left out, so its count can be short.", "Energies are from the valence-band top, and states are counted down to −12 eV, or −17 for In 5s. A shell may have gaps between its marks, so its centre is a mean and needn't be a level. Weight in a distant band can pull a mark far out, and the centre too.", "The shares of the highest filled and the lowest empty state are means over any states that are degenerate with them. Those within 0.3 eV can differ, since a flatter band nearby can outweigh that state.", "The rest of the states lies in shells that aren't named, such as most elements' outer s, or in no orbital, as between the atoms. Most metals' empty p shells aren't projected on, so their neighbours' counts and shares take in part of that weight.", "These states are calculated without spin–orbit coupling, which would split In 5p.", "The remaining notes are on the crystal's structure and ground state.", "The gap of a halide in r²SCAN+rVV10 is typically 25 to 35% too narrow, by our tests."], "values": {"filled_shells": {"In 5s": {"electrons_per_atom": 1.6, "centre_eV": -2.04, "lower_mark_eV": -6.1, "upper_mark_eV": -0.2}, "In 5p": {"electrons_per_atom": 0.7, "centre_eV": -3.14, "lower_mark_eV": -5.9, "upper_mark_eV": -0.4}, "F 2p": {"electrons_per_atom": 5.8, "centre_eV": -4.76, "lower_mark_eV": -6.3, "upper_mark_eV": -3.5}}, "shares_within_0.3_eV_of_the_valence_band_top_percent": {"In 5s": 72, "F 2p": 15, "In 5p": 11, "the rest": 2}, "shares_within_0.3_eV_of_the_conduction_band_bottom_percent": {"In 5p": 81, "F 2p": 8, "In 5s": 5, "the rest": 6}, "shares_of_the_highest_filled_state_percent": {"In 5s": 80, "F 2p": 14, "In 5p": 5, "the rest": 2}, "shares_of_the_lowest_empty_state_percent": {"In 5p": 83, "F 2p": 7, "In 5s": 3, "the rest": 7}}, "structure": {"cell": {"a": 9.688, "b": 3.886, "c": 8.736, "beta": 105.75}, "sites": [["Mg", "4i", 0.1296, 0, 0.4344], ["In", "4i", 0.3538, 0, 0.15], ["F", "4i", 0.0815, 0, 0.6466], ["F", "4i", 0.1574, 0, 0.2267], ["F", "4i", 0.3429, 0, 0.5394]], "relaxed_in": "r²SCAN+rVV10", "starting_structure": "a calculated one from the Alexandria database"}, "ground_state": {"method": "r²SCAN+rVV10", "program": "our DFT code", "energy_above_hull_meV_per_atom": 94, "magnetic_order": "none"}, "run_times": {"this_property": ["Our DFT code, r²SCAN+rVV10 single point with density of states (10 atoms, 147 k-points, 1,792-point k-mesh for the density of states): 26 s on 16 vCPUs (AMD EPYC)."]}}